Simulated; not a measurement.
{"formula": "Zr21S8", "space_group": "I4/m", "property": "electric field gradients and quadrupole couplings", "method": {"name": "r²SCAN", "program": "dft", "known_error": "In our tests on 74 crystals, 83 quadrupole couplings of various elements lay typically 10% from the measured ones, and within 25% four times in five, though small ones can be far off."}, "notes": ["The gradients are for atoms at rest. Vzz is the tensor's principal value of largest size. A coupling is the size of eQVzz/h, for the isotope's tabulated quadrupole moment Q (Stone, IAEA, INDC(NDS)-0833, 2021). A site's number counts its element's sites in the structure's order."], "caution": "Some of these results are doubtful; see the notes after them.", "structure": {"cell": {"a": 17.984, "c": 3.55}, "sites": [["Zr", "2a", 0, 0, 0], ["Zr", "8h", 0.0329, 0.2735, 0], ["Zr", "8h", 0.0845, 0.5466, 0], ["Zr", "8h", 0.1909, 0.3961, 0], ["Zr", "8h", 0.1944, 0.8, 0], ["Zr", "8h", 0.3645, 0.4544, 0], ["S", "8h", 0.067, 0.1328, 0], ["S", "8h", 0.2053, 0.6458, 0]], "relaxed_in": "r²SCAN", "starting_structure": "a calculated one from the Materials Project"}, "values": {"sites": {"Zr1": {"Vzz_1e21_V_per_m2": -11.5, "asymmetry": 0.0, "isotope": "91Zr", "quadrupole_coupling_size_MHz": 48.8, "highest_NQR_line_MHz": 14.6}, "Zr2": {"Vzz_1e21_V_per_m2": 4.23, "asymmetry": 0.09, "isotope": "91Zr", "quadrupole_coupling_size_MHz": 18.0, "highest_NQR_line_MHz": 5.39}, "Zr3": {"Vzz_1e21_V_per_m2": -2.07, "asymmetry": 0.52, "isotope": "91Zr", "quadrupole_coupling_size_MHz": 8.81, "highest_NQR_line_MHz": 2.52}, "Zr4": {"Vzz_1e21_V_per_m2": -3.89, "asymmetry": 0.81, "isotope": "91Zr", "quadrupole_coupling_size_MHz": 16.5, "highest_NQR_line_MHz": 4.51}, "Zr5": {"Vzz_1e21_V_per_m2": 3.0, "asymmetry": 0.66, "isotope": "91Zr", "quadrupole_coupling_size_MHz": 12.8, "highest_NQR_line_MHz": 3.57}, "Zr6": {"Vzz_1e21_V_per_m2": -8.51, "asymmetry": 0.15, "isotope": "91Zr", "quadrupole_coupling_size_MHz": 36.2, "highest_NQR_line_MHz": 10.8}, "S1": {"Vzz_1e21_V_per_m2": -1.53, "asymmetry": 0.86, "Vzz_axis": "along c", "isotope": "33S", "quadrupole_coupling_size_MHz": 2.57, "highest_NQR_line_MHz": 1.44}, "S2": {"Vzz_1e21_V_per_m2": 1.35, "asymmetry": 0.78, "Vzz_axis": "at right angles to c", "isotope": "33S", "quadrupole_coupling_size_MHz": 2.27, "highest_NQR_line_MHz": 1.25}}}, "ground_state": {"method": "r²SCAN", "program": "dft", "energy_above_hull_meV_per_atom": 12, "magnetic_order": "none"}, "notes_on_the_results": {"notes": ["By Löwdin's projections, S1's p orbital along the axis of Vzz holds 1.55 electrons, and the two across it 1.51 each on average; S2's p orbital along the axis of Vzz holds 1.51 electrons, and the two across it 1.53 each on average. These counts move charge from anions to cations, so they compare only between sites with like neighbours, and to about 0.03 electron. So small an imbalance says little about the gradient.", "At Zr1, Zr2, Zr3, Zr4, Zr5 and Zr6, a coarser mesh of k-points may change the gradient by up to a quarter, or by 0.04 × 10²¹ V/m² where it is small.", "Where the asymmetry is near 1, Vzz's sign and axis say little."]}, "run_times": {"this_property": ["r²SCAN single point with electric field gradients, 2 runs (29 atoms): 9 s (96 k-points) and 23 s (160 k-points) on 16 vCPUs (AMD EPYC).", "r²SCAN single point (29 atoms, 160 k-points): 21 s on 16 vCPUs (AMD EPYC).", "Together these used 14 vCPU-minutes."]}}